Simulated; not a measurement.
{"formula": "BaTiO3", "space_group": "P4mm", "property": "barrier to an ion's migration", "of": {"ion": "Ba", "charge": 2, "mechanism": "vacancy", "path": "the easiest"}, "method": {"name": "r²SCAN in a supercell, on paths from nudged elastic bands in the learned potential PET-MAD", "program": "The DFT code, with UPET 0.3.1 and ASE 3.30 for the paths", "known_error": "For doubly charged ions in crystals without moments we have compared only four barriers with measurements, which plain r²SCAN missed by 0.1 to 0.3 eV, three of them too low; the highest of those barriers is about 2.7 eV."}, "notes": ["The barrier is the least energy, above the lowest form of one isolated vacancy, at which the hops that were found join into an endless path. The energy to make the vacancy, its binding to other defects, and zero-point motion are left out.", "The supercell has 80 atoms and repeats every 11.2 Å, with the crystal's lattice held. The vacancy is made by removing Ba²⁺, against a uniform background charge, so no polaron goes with it.", "The potential's own values and the size corrections come from structures that the learned potential PET-MAD relaxed and DFT didn't. The potential was trained on r²SCAN, and has no notion of charge.", "Each energy has its own size correction, for the strain between the defect and its periodic copies, which the potential finds in a cell of 320 atoms. By a sum over point charges, the charge's interaction with its copies makes the barrier too high by about 0.8 eV divided by the static permittivity, which wasn't calculated.", "Fixed settings of the search for hops, unless a run says otherwise: BFGS relaxes the defect's forms to 0.015 eV/Å or for 150 steps, whichever comes first. A band starts with 5 to 9 images between its ends, and has springs of 1 eV/Å² and the improved tangent. FIRE moves it to 0.3 eV/Å or for 25 steps, and then, with its top image climbing and looser limits for the others, to 0.04 eV/Å or for 80 steps. A band that passes a resting place is split there. A top image that hasn't settled is then moved on its own, by BFGS. A hop is given up if its ends relax to other places, if over 0.12 eV/Å is left on its top image, or if an atom jumps over 2.2 Å between images. In a larger cell BFGS relaxes each form and saddle to 0.01 eV/Å or for 110 steps, with a saddle kept from moving along its band. Any band still running 120 minutes into the search is stopped, and so is any relaxation at 180 minutes.", "Fixed settings of DFT's correction of a hop: it takes up to 10 quasi-Newton steps, which start from the potential's force constants and move no atom over 0.2 Å. They end once the next is predicted to change the energy by under 0.02 eV, or 0.06 after the last that is allowed, and that change is added. A saddle whose first forces reach 0.15 eV/Å (rms) is also tested by a step off it.", "The remaining notes are on the crystal's structure and ground state.", "The gap in r²SCAN is typically 20 to 30% too narrow, by our tests."], "caution": "Some of these results are doubtful; see the notes after them.", "structure": {"cell": {"a": 3.972, "c": 4.113}, "sites": [["Ba", "1a", 0, 0, 0], ["Ti", "1b", 0.5, 0.5, 0.4819], ["O", "1b", 0.5, 0.5, 0.0391], ["O", "2c", 0.5, 0, 0.5221]], "relaxed_in": "r²SCAN", "starting_structure": "a measured one from the Crystallography Open Database"}, "values": {"barrier_eV": 4.24, "path_crosses_the_crystal": "in the ab plane", "hops_calculated_in_DFT": [{"between": "two Ba sites", "length_Å": 3.97, "direction": "along a", "saddle_above_the_lowest_form_eV": 4.24}], "neighbours_of_the_moving_ion": {"at_the_limiting_saddle": "4 O at 2.35 to 2.51 Å and 4 Ti at 3.00 to 3.18 Å", "nearest_other_atom_there": "O at 3.19 Å", "nearest_O_there_had_they_not_moved": "1.78 to 2.33 Å", "nearest_O_when_it_is_on_its_lattice_site": "12 at 2.79 to 2.92 Å"}, "size_correction_in_the_barrier_eV": -0.23, "by_the_learned_potential_alone": {"barrier_eV": 4.31, "energies_along_the_limiting_hop_without_size_correction_eV": [0.0, 0.62, 2.11, 3.73, 4.54, 3.78, 2.15, 0.61, 0.0], "limiting_hop_bows_by_Å": 0.1}}, "ground_state": {"method": "r²SCAN", "program": "dft", "energy_above_hull_meV_per_atom": 0, "magnetic_order": "none"}, "notes_on_the_results": {"notes": ["In PET-MAD the perfect supercell is slightly unstable: relaxed from small random shifts, its atoms end up to 0.08 Å from their sites, and its energy falls by 1.3 meV per atom, or 0.11 eV in all. The hops are those of the distorted supercell, with one of each kind standing for the rest.", "On the potential's vacancy and saddle, r²SCAN found forces of 0.09 eV/Å (rms). Relaxing them in r²SCAN moved atoms by up to 0.04 Å. That took 1 step for the vacancy and 1 step for the saddle.", "No barrier is given for all three directions, since the search in the learned potential found no path in all three directions among the hops of up to 6.3 Å that it screened. It dropped 3 of those, for lying over about 5 eV halfway or for sliding to another resting place. Longer hops weren't tried.", "The potential's own barrier is rough, as any over 3 eV is, since a potential learns few cells that are so squeezed.", "In the supercell the potential has 4.54 eV for the saddle that limits its own easiest path, and on the same structures, with no atom moved, a second potential, PET-OMat, has 4.55 eV.", "The search follows a limited number of forms and hops, and can miss a lower path. Of 4 candidate hops, 1 was followed to a saddle."]}, "run_times": {"this_property": ["The learned potential PET-MAD, relaxations and nudged elastic bands for a vacancy's hops (79 atoms, at least 1 path, minima and saddles relaxed again with 319 atoms): 2.9 min on 16 vCPUs (AMD EPYC).", "The learned potential PET-MAD, finite-difference Hessian to precondition DFT's steps, 2 runs (79 atoms): 2.2 to 2.3 min each on 4 vCPUs (AMD EPYC).", "r²SCAN single point, 4 runs (79 atoms, 1 k-point, charged cell): 54 to 77 s each on 4 vCPUs (Intel Xeon), summing to 4.3 min.", "Together these used 82 vCPU-minutes."]}}